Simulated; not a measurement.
{"material": "Pnma NiGe(101) on Fd-3m NdMg₂(110)", "family": "joints between two conductors", "design": {"substrate": "NdMg2", "film": "NiGe", "fit": 1}, "method": "One abrupt interface between two stoichiometric slabs in vacuum, at 0 K, with the film strained to the substrate. Indices are on the axes of each space group's standard setting. Each crystal was relaxed beforehand in r²SCAN+rVV10 in VASP. The learned potential PET-MAD ranked its faces and endings, and with D3 chose the arrangement, and but for magnetic metals and some other magnets set the film's thinning and inner displacements and each slab's far face, which DFT holds as they are. r²SCAN+rVV10 in our DFT code (PAW, 480 eV, dipole correction) relaxed up to 6 Å on each side of the interface, and the same atoms of each slab alone, for up to three pairs of endings. The values are those of the pair with the highest work of separation less the cost of its two cuts, which is the potential's less what the bare slabs gain in DFT.", "check_against_measurements": {"summary": "The works were compared with published values for 30 pairs. The 6 pairs of solid elements, whose values rest on estimated surface energies, were 0.27 J/m² off (root mean square), but the 24 of a metal on a carbide, nitride or boride, mostly measured as liquid drops and then raised by 28% (the median by which the solid metals' calculated surface energies exceed their liquids' measured surface tensions), were 1.3 J/m² too high on average, and their differences hardly beat predicting none (1.15 against 1.26 J/m²). The work functions of 41 faces, nearly all of elements, were 0.31 eV off, and 0.11 eV too low on average. Works between other compounds, and the distance, are unchecked. About a fifth of the library was added after this comparison: most of its magnets, ordered alloys and semimetals, every crystal of over 24 atoms, and those with Pr, Nd or a noble gas.", "properties": {"work of separation": {"bar": "missed, with an error in a change of 1.18 J/m², against a bar of 0.45 and 1.44 for predicting no change", "least_change_taken_as_resolved": "1.45 J/m²"}, "contact potential": {"bar": "missed, with an error in a change of 0.41 eV, against a bar of 0.30 and 0.82 for predicting no change", "least_change_taken_as_resolved": "0.45 eV"}}}, "warnings": ["The 4f electrons of Nd are held in the core, as for a trivalent atom, by pslibrary's PAW files with an added f projector that was set by agreement with VASP.", "Nothing tests how far the two crystals would react in time, or whether this interface could be grown. Other faces, endings or oxygen contents can give very different values."], "caution": "Some of these results are doubtful; see the notes after them.", "substrate": {"formula": "NdMg2", "space_group": "Fd-3m", "lattice_lengths_A": [8.653, 8.653, 8.653], "face": "(110)", "cells_in_the_ending": 1, "outer_planes_before_relaxing": "Mg, Nd₂Mg₂ at 1.5 Å (the cut goes through a plane of Mg₂, and leaves it partly filled, with Mg)", "on_the_relaxed_bare_face": "each element's outermost atom lies at a depth of 0.0 Å for Mg and 1.5 Å for Nd", "bare_work_function_eV": 3.59}, "film": {"formula": "NiGe", "space_group": "Pnma", "lattice_lengths_A": [5.315, 3.426, 5.777], "face": "(101)", "cells_in_the_ending": 1, "outer_planes_before_relaxing": "Ge, Ni₂Ge at 0.8 Å, Ni₂Ge at 2.3 Å", "on_the_relaxed_bare_face": "each element's outermost atom lies at a depth of 0.0 Å for Ge and 0.7 Å for Ni", "note": "The lattice lengths are the unstrained crystal's, and the bare levels the strained film's.", "bare_work_function_eV": 4.95}, "fit": "6 cells of NiGe(101) on 3 of NdMg₂(110), with [1-1-1] along [001], in 158.8 Å² and 216 atoms; the film is strained by +1.2% and −2.8% in the plane and +0.8% along its normal", "values": {"work_of_separation_J_per_m2": 2.54, "shortest_distance_across_A": 2.47, "contact_potential_eV": 1.36}, "standard_errors": {"work_of_separation_J_per_m2": 0.01, "contact_potential_eV": 0.17, "shortest_distance_across_A": 0.03}, "definitions": {"work_of_separation_J_per_m2": "The energy to part the interface into two relaxed slabs, with the film still strained.", "shortest_distance_across_A": "The shortest distance between an atom of the substrate and one of the film.", "contact_potential_eV": "The film's work function less the substrate's, on the bare faces that join.", "standard_errors": "Rough allowances for tied endings, a field in a slab, charge in r²SCAN's bands or a semimetal's gap on the k-mesh. They aren't statistical, and leave out the method's own error."}, "search": ["the learned potential PET-MAD, with D3's dispersion, relaxed 64 placings of 6 pairs of endings, and has a work of separation of 2.61 J/m² for this one", "NdMg₂ ends, before relaxing and in one cell of its face, in Mg, Nd₂Mg₂ at 1.5 Å (the cut goes through a plane of Mg₂, and leaves it partly filled, with Mg)", "NiGe ends, before relaxing and in one cell of its face, in Ge, Ni₂Ge at 0.8 Å, Ni₂Ge at 2.3 Å", "the potential has no spin, and was given La in place of Nd"], "other_endings": ["in the same DFT with NdMg₂ ending in Mg₂, Nd₂Mg₂ at 1.5 Å, which ranks 0.00 J/m² behind: contact potential +1.31 eV and work of separation 2.53 J/m², with a bare work function of 3.64 eV for NdMg₂ and Ni–Mg nearest across (its joined cell's furthest atom, of Ge, moved 1.20 Å; less sure, for a rearranged joined cell)", "in the same DFT with NdMg₂ ending in Nd₂Mg₂, Mg₂ at 1.5 Å, which ranks 0.03 J/m² behind: contact potential +1.70 eV and work of separation 2.51 J/m², with a bare work function of 3.25 eV for NdMg₂ and Ge–Mg nearest across (its joined cell's furthest atom, of Nd, moved 1.40 Å; less sure, for a rearranged joined cell)", "another pair of endings ties with the first, in this ranking or in the potential's alone, so its values could have come first"], "bonding": "shortest distance across 2.47 Å (Ge–Mg, the film's atom first); contacts within 1.17 times their covalent radii and 0.7 Å of both atoms' shortest: Ge–Mg 12.0 per nm² at 2.47–3.05 Å, Ni–Mg 8.2 per nm² at 2.58–3.02 Å, Ge–Nd 7.6 per nm² at 2.84–3.16 Å, Ni–Nd 5.0 per nm² at 2.96–3.43 Å", "structure": {"cell_A": [[0.0, 8.653, 0.0], [-18.356, 0.0, 0.0], [0.0, 0.0, 38.4]], "symbols": "Mg Nd Nd Mg Mg Mg Mg Nd Nd Mg Mg Mg Mg Nd Nd Mg Mg Mg Mg Nd Nd Mg Mg Mg Mg Nd Nd Mg Mg Mg Mg Nd Nd Mg Mg Mg Mg Nd Nd Mg Mg Mg Mg Nd Nd Mg Mg Mg Mg Nd Nd Mg Mg Mg Mg Nd Nd Mg Mg Mg Mg Nd Nd Mg Mg Mg Mg Nd Nd Mg Mg Mg Ge Ge Ni Ni Ni Ni Ge Ge Ge Ge Ni Ni Ni Ni Ge Ge Ge Ge Ni Ni Ni Ni Ge Ge Ge Ge Ni Ni Ni Ni Ge Ge Ge Ge Ni Ni Ni Ni Ge Ge Ge Ge Ni Ni Ni Ni Ge Ge Ge Ge Ni Ni Ni Ni Ge Ge Ge Ge Ni Ni Ni Ni Ge Ge Ge Ge Ni Ni Ni Ni Ge Ge Ge Ge Ni Ni Ni Ni Ge Ge Ge Ge Ni Ni Ni Ni Ge Ge Ge Ge Ni Ni Ni Ni Ge Ge Ge Ge Ni Ni Ni Ni Ge Ge Ge Ge Ni Ni Ni Ni Ge Ge Ge Ge Ni Ni Ni Ni Ge Ge Ge Ge Ni Ni Ni Ni Ge Ge Ge Ge Ni Ni Ni Ni Ge Ge Ge Ge Ni Ni Ni Ni Ge Ge", "substrate_atoms": 72, "positions_from_the_learned_potential_A": [[-12.24, 7.79, 7.41], [-6.12, 2.2, 8.96], [-9.18, 0.04, 8.87], [-7.65, 5.49, 8.86], [-10.72, 5.49, 8.86], [-9.18, 3.24, 10.29], [-12.24, 7.63, 10.41], [-9.18, 6.5, 11.91], [-12.24, 4.29, 11.84], [-10.7, 1.09, 11.93], [-7.65, 1.1, 11.93], [-12.24, 7.57, 13.47], [-9.18, 3.24, 13.47], [-12.26, 2.13, 14.98], [-9.18, 0.09, 14.96], [-7.67, 5.54, 15.05], [-10.71, 5.49, 14.92], [-9.24, 3.4, 16.35], [-12.19, 7.63, 16.52], [-9.38, 6.99, 18.74], [-12.36, 4.49, 17.86], [-10.77, 1.22, 17.85], [-7.63, 1.54, 17.89], [-9.59, 3.53, 19.1], [-6.12, 7.79, 7.41], [-18.35, 2.2, 8.96], [-3.06, 0.04, 8.87], [-1.54, 5.49, 8.86], [-4.6, 5.49, 8.86], [-3.06, 3.24, 10.29], [-6.12, 7.63, 10.41], [-3.06, 6.5, 11.91], [-6.12, 4.29, 11.84], [-4.58, 1.09, 11.93], [-1.54, 1.1, 11.93], [-6.12, 7.57, 13.47], [-3.06, 3.24, 13.47], [-6.11, 2.28, 14.97], [-3.02, 8.64, 15.13], [-1.48, 5.3, 14.94], [-4.66, 5.42, 14.97], [-3.07, 3.22, 16.55], [-6.2, 7.81, 16.55], [-3.01, 6.58, 17.64], [-6.51, 4.94, 18.52], [-4.61, 1.22, 18.15], [-1.51, 0.78, 18.24], [-3.43, 4.01, 19.41], [-0.0, 7.79, 7.41], [-12.23, 2.2, 8.96], [-15.3, 0.04, 8.87], [-13.77, 5.49, 8.86], [-16.84, 5.49, 8.86], [-15.3, 3.24, 10.29], [-0.0, 7.63, 10.41], [-15.3, 6.5, 11.91], [-0.0, 4.29, 11.84], [-16.82, 1.09, 11.93], [-13.77, 1.1, 11.93], [0.0, 7.57, 13.47], [-15.3, 3.24, 13.47], [-18.35, 2.01, 15.13], [-15.29, 0.0, 15.1], [-13.77, 5.4, 14.89], [-16.83, 5.32, 14.99], [-15.3, 3.16, 16.62], [-18.27, 7.39, 16.62], [-15.14, 6.46, 17.91], [-0.03, 3.81, 18.38], [-16.65, 0.82, 18.18], [-13.65, 0.96, 18.29], [-14.79, 3.32, 19.76], [-4.81, 0.7, 30.99], [-6.17, 6.33, 30.42], [-7.01, 8.59, 30.24], [-3.98, 2.74, 30.08], [-7.93, 6.47, 28.77], [-4.92, 0.63, 28.65], [-5.77, 2.88, 28.62], [-7.07, 8.59, 27.94], [-6.31, 5.94, 27.1], [-4.55, 1.57, 26.42], [-5.4, 3.81, 26.33], [-5.43, 8.09, 26.27], [-6.3, 1.74, 24.8], [-6.33, 6.02, 24.77], [-7.2, 8.26, 24.64], [-5.38, 3.87, 23.98], [-4.67, 1.19, 23.16], [-5.88, 6.96, 22.57], [-6.83, 0.53, 22.36], [-3.65, 3.27, 22.33], [-7.6, 7.0, 21.05], [-4.71, 1.33, 20.86], [-5.53, 3.52, 20.91], [-6.55, 0.02, 19.91], [-7.87, 2.14, 30.99], [-9.23, 7.77, 30.42], [-10.07, 1.38, 30.24], [-7.04, 4.18, 30.08], [-10.99, 7.91, 28.77], [-7.98, 2.07, 28.65], [-8.83, 4.32, 28.62], [-10.13, 1.38, 27.94], [-9.37, 7.38, 27.1], [-7.61, 3.01, 26.42], [-8.46, 5.25, 26.33], [-8.49, 0.88, 26.27], [-9.41, 3.23, 24.75], [-9.42, 7.49, 24.76], [-10.23, 1.08, 24.64], [-8.52, 5.38, 23.98], [-7.73, 2.68, 23.16], [-9.06, 8.37, 22.42], [-9.83, 1.96, 22.29], [-6.84, 4.83, 22.39], [-11.2, 0.23, 20.7], [-7.7, 2.75, 20.85], [-8.68, 4.97, 20.91], [-9.14, 1.09, 20.08], [-10.93, 3.58, 30.99], [-12.29, 0.56, 30.42], [-13.13, 2.82, 30.24], [-10.09, 5.63, 30.08], [-14.05, 0.7, 28.77], [-11.04, 3.51, 28.65], [-11.88, 5.76, 28.62], [-13.19, 2.82, 27.94], [-12.43, 0.17, 27.1], [-10.67, 4.46, 26.42], [-11.52, 6.69, 26.33], [-11.55, 2.32, 26.27], [-12.43, 4.66, 24.78], [-12.46, 0.28, 24.79], [-13.31, 2.54, 24.63], [-11.59, 6.82, 23.98], [-10.83, 4.16, 23.06], [-12.05, 1.22, 22.63], [-12.98, 3.47, 22.3], [-10.01, 6.34, 22.3], [-13.76, 1.31, 21.05], [-11.15, 4.66, 20.79], [-12.08, 6.77, 20.12], [-12.02, 2.54, 20.12], [-13.98, 5.03, 30.99], [-15.34, 2.0, 30.42], [-16.19, 4.26, 30.24], [-13.15, 7.07, 30.08], [-17.11, 2.14, 28.77], [-14.09, 4.96, 28.65], [-14.94, 7.2, 28.62], [-16.25, 4.26, 27.94], [-15.49, 1.61, 27.1], [-13.72, 5.9, 26.42], [-14.58, 8.13, 26.33], [-14.61, 3.76, 26.27], [-15.49, 6.12, 24.76], [-15.5, 1.7, 24.76], [-16.34, 3.95, 24.7], [-14.6, 8.23, 23.97], [-13.81, 5.62, 23.06], [-15.16, 2.62, 22.48], [-15.94, 4.86, 22.51], [-12.99, 7.74, 22.27], [-17.06, 3.08, 21.04], [-14.05, 5.75, 20.76], [-14.88, 8.05, 20.48], [-16.44, 5.27, 20.27], [-17.04, 6.47, 30.99], [-0.05, 3.44, 30.42], [-0.89, 5.71, 30.24], [-16.21, 8.51, 30.08], [-1.81, 3.58, 28.77], [-17.15, 6.4, 28.65], [-18.0, 8.65, 28.62], [-0.95, 5.7, 27.94], [-0.19, 3.06, 27.1], [-16.78, 7.34, 26.42], [-17.64, 0.92, 26.33], [-17.67, 5.21, 26.27], [-0.15, 7.53, 24.8], [-0.2, 3.16, 24.8], [-1.08, 5.42, 24.66], [-17.64, 1.03, 24.0], [-16.92, 7.04, 23.03], [-18.2, 4.2, 22.67], [-0.77, 6.39, 22.38], [-16.03, 0.52, 22.31], [-1.4, 4.2, 20.97], [-17.22, 7.47, 20.73], [-17.88, 1.04, 20.53], [-0.8, 6.35, 19.93], [-1.75, 7.91, 30.99], [-3.11, 4.88, 30.42], [-3.95, 7.15, 30.24], [-0.92, 1.3, 30.08], [-4.87, 5.03, 28.77], [-1.86, 7.84, 28.65], [-2.71, 1.43, 28.62], [-4.01, 7.15, 27.94], [-3.25, 4.5, 27.1], [-1.49, 0.13, 26.42], [-2.34, 2.36, 26.33], [-2.37, 6.65, 26.27], [-3.25, 0.28, 24.81], [-3.26, 4.57, 24.75], [-4.11, 6.79, 24.67], [-2.34, 2.43, 24.05], [-1.57, 8.51, 23.17], [-2.91, 5.46, 22.35], [-3.66, 7.71, 22.43], [-0.73, 2.02, 22.4], [-4.76, 5.81, 20.84], [-1.49, 8.42, 20.84], [-2.34, 2.0, 20.63], [-3.77, 7.9, 20.11]], "relaxed_positions_A": [[-12.24, 7.79, 7.41], [-6.12, 2.2, 8.96], [-9.18, 0.04, 8.87], [-7.65, 5.49, 8.86], [-10.72, 5.49, 8.86], [-9.18, 3.24, 10.29], [-12.24, 7.63, 10.41], [-9.18, 6.5, 11.91], [-12.24, 4.29, 11.84], [-10.7, 1.09, 11.93], [-7.65, 1.1, 11.93], [-12.24, 7.57, 13.47], [-9.18, 3.24, 13.47], [-12.25, 2.14, 14.9], [-9.18, 0.02, 14.95], [-7.66, 5.52, 15.08], [-10.71, 5.48, 14.92], [-9.21, 3.36, 16.35], [-12.23, 7.64, 16.49], [-9.51, 7.01, 18.74], [-12.3, 4.55, 17.84], [-10.78, 1.24, 17.81], [-7.63, 1.51, 17.91], [-9.6, 3.49, 19.12], [-6.12, 7.79, 7.41], [-18.35, 2.2, 8.96], [-3.06, 0.04, 8.87], [-1.54, 5.49, 8.86], [-4.6, 5.49, 8.86], [-3.06, 3.24, 10.29], [-6.12, 7.63, 10.41], [-3.06, 6.5, 11.91], [-6.12, 4.29, 11.84], [-4.58, 1.09, 11.93], [-1.54, 1.1, 11.93], [-6.12, 7.57, 13.47], [-3.06, 3.24, 13.47], [-6.11, 2.28, 14.95], [-3.05, 8.74, 15.04], [-1.49, 5.3, 14.94], [-4.64, 5.43, 14.98], [-3.08, 3.2, 16.52], [-6.18, 7.8, 16.54], [-3.01, 6.46, 17.71], [-6.51, 4.96, 18.52], [-4.62, 1.19, 18.17], [-1.55, 0.74, 18.25], [-3.43, 3.93, 19.42], [-0.0, 7.79, 7.41], [-12.23, 2.2, 8.96], [-15.3, 0.04, 8.87], [-13.77, 5.49, 8.86], [-16.84, 5.49, 8.86], [-15.3, 3.24, 10.29], [-0.0, 7.63, 10.41], [-15.3, 6.5, 11.91], [-0.0, 4.29, 11.84], [-16.82, 1.09, 11.93], [-13.77, 1.1, 11.93], [0.0, 7.57, 13.47], [-15.3, 3.24, 13.47], [-18.33, 2.03, 15.12], [-15.28, 0.01, 15.02], [-13.78, 5.41, 14.9], [-16.84, 5.3, 15.01], [-15.24, 3.15, 16.57], [-18.3, 7.39, 16.63], [-15.22, 6.47, 17.92], [0.0, 3.83, 18.32], [-16.63, 0.84, 18.15], [-13.6, 0.92, 18.35], [-14.82, 3.33, 19.69], [-4.77, 0.72, 30.99], [-6.13, 6.34, 30.42], [-6.97, 8.61, 30.23], [-3.94, 2.76, 30.08], [-7.9, 6.49, 28.77], [-4.88, 0.65, 28.65], [-5.73, 2.9, 28.62], [-7.03, 8.61, 27.93], [-6.27, 5.96, 27.1], [-4.51, 1.59, 26.42], [-5.36, 3.82, 26.32], [-5.39, 8.11, 26.27], [-6.28, 1.71, 24.8], [-6.28, 6.0, 24.79], [-7.17, 8.24, 24.64], [-5.35, 3.85, 23.96], [-4.64, 1.19, 23.17], [-5.86, 6.94, 22.55], [-6.79, 0.53, 22.34], [-3.65, 3.27, 22.32], [-7.61, 7.02, 21.05], [-4.66, 1.3, 20.88], [-5.56, 3.47, 20.87], [-6.53, 0.01, 19.89], [-7.83, 2.16, 30.99], [-9.19, 7.79, 30.42], [-10.03, 1.4, 30.23], [-7.0, 4.2, 30.08], [-10.96, 7.93, 28.77], [-7.94, 2.09, 28.65], [-8.79, 4.34, 28.62], [-10.09, 1.4, 27.93], [-9.33, 7.4, 27.1], [-7.57, 3.03, 26.42], [-8.42, 5.27, 26.32], [-8.45, 0.9, 26.27], [-9.38, 3.19, 24.78], [-9.39, 7.46, 24.78], [-10.22, 1.05, 24.63], [-8.46, 5.31, 24.02], [-7.7, 2.68, 23.17], [-8.98, 8.32, 22.49], [-9.79, 1.88, 22.33], [-6.84, 4.81, 22.37], [-11.44, 0.38, 20.4], [-7.75, 2.73, 20.86], [-8.67, 5.0, 20.84], [-9.19, 1.0, 20.13], [-10.89, 3.6, 30.99], [-12.25, 0.58, 30.42], [-13.09, 2.84, 30.23], [-10.06, 5.64, 30.08], [-14.01, 0.72, 28.77], [-11.0, 3.53, 28.65], [-11.85, 5.78, 28.62], [-13.15, 2.84, 27.93], [-12.39, 0.19, 27.1], [-10.63, 4.47, 26.42], [-11.48, 6.71, 26.32], [-11.51, 2.34, 26.27], [-12.41, 4.64, 24.77], [-12.44, 0.27, 24.78], [-13.29, 2.52, 24.61], [-11.55, 6.79, 23.94], [-10.79, 4.1, 23.02], [-12.01, 1.19, 22.56], [-12.96, 3.45, 22.31], [-9.86, 6.25, 22.41], [-13.78, 1.3, 21.04], [-11.15, 4.77, 20.78], [-12.18, 6.83, 20.02], [-12.12, 2.68, 20.09], [-13.95, 5.05, 30.99], [-15.31, 2.02, 30.42], [-16.15, 4.28, 30.23], [-13.12, 7.09, 30.08], [-17.07, 2.16, 28.77], [-14.06, 4.97, 28.65], [-14.91, 7.22, 28.62], [-16.21, 4.28, 27.93], [-15.45, 1.63, 27.1], [-13.69, 5.92, 26.42], [-14.54, 8.15, 26.32], [-14.57, 3.78, 26.27], [-15.46, 6.1, 24.77], [-15.48, 1.69, 24.78], [-16.31, 3.93, 24.68], [-14.57, 8.21, 23.95], [-13.78, 5.62, 23.05], [-15.16, 2.61, 22.44], [-15.9, 4.84, 22.48], [-13.0, 7.73, 22.22], [-17.1, 3.07, 20.98], [-14.1, 5.78, 20.74], [-14.93, 8.05, 20.46], [-16.47, 5.25, 20.24], [-17.01, 6.49, 30.99], [-0.01, 3.46, 30.42], [-0.85, 5.72, 30.23], [-16.18, 8.53, 30.08], [-1.78, 3.6, 28.77], [-17.12, 6.42, 28.65], [-17.97, 8.66, 28.62], [-0.91, 5.72, 27.93], [-0.15, 3.08, 27.1], [-16.75, 7.36, 26.42], [-17.6, 0.94, 26.32], [-17.63, 5.22, 26.27], [-0.13, 7.5, 24.8], [-0.18, 3.16, 24.81], [-1.07, 5.41, 24.64], [-17.62, 1.01, 24.0], [-16.9, 7.02, 23.04], [-18.17, 4.19, 22.66], [-0.75, 6.37, 22.37], [-16.02, 0.51, 22.32], [-1.35, 4.17, 20.93], [-17.24, 7.44, 20.75], [-17.89, 1.01, 20.52], [-0.77, 6.32, 19.88], [-1.71, 7.93, 30.99], [-3.07, 4.9, 30.42], [-3.91, 7.17, 30.23], [-0.88, 1.32, 30.08], [-4.84, 5.05, 28.77], [-1.82, 7.86, 28.65], [-2.67, 1.45, 28.62], [-3.97, 7.16, 27.93], [-3.21, 4.52, 27.1], [-1.45, 0.15, 26.42], [-2.3, 2.38, 26.32], [-2.33, 6.67, 26.27], [-3.22, 0.28, 24.82], [-3.25, 4.57, 24.77], [-4.08, 6.79, 24.64], [-2.32, 2.42, 24.03], [-1.55, 8.49, 23.17], [-2.9, 5.45, 22.27], [-3.65, 7.7, 22.41], [-0.69, 2.0, 22.41], [-4.8, 5.78, 20.8], [-1.48, 8.38, 20.84], [-2.32, 1.96, 20.67], [-3.76, 7.87, 20.06]], "largest_force_eV_per_A": 0.044}, "notes_on_the_results": {"warnings": ["The joined cell has rearranged, moving an atom of Ge in NiGe by 1.2 Å, and another search could end elsewhere."]}, "run_times": ["structure search with the learned potential PET-MAD and D3 (216 atoms): 528 s on 16 vCPUs (AMD EPYC).", "r²SCAN+rVV10 relaxation of a slab in our DFT code, 7 runs (72 to 216 atoms): 81 to 2,507 s each on 16 vCPUs (AMD EPYC, Intel Xeon).", "r²SCAN+rVV10 single point of a slab in our DFT code, 3 runs (216 atoms): 554 to 596 s each on 60 vCPUs (Intel Xeon).", "r²SCAN+rVV10 single point of a slab in our DFT code, 4 runs (72 to 144 atoms): 84 to 261 s each on 16 vCPUs (AMD EPYC, Intel Xeon)."]}